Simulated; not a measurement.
{"formula": "Mg2CdSeS2", "space_group": "Cmc2_1", "property": "electronic permittivity and Born charges", "method": {"name": "HSE06 perturbation theory, with the ions held, on the structure from r²SCAN+rVV10", "program": "dft", "known_error": "In our tests of HSE06 on 19 crystals without moments, the electronic permittivity was typically 2% from the measured one, and at worst 35% too low."}, "notes": ["Those differ slightly, which adds to the error of any difference between the runs, and can by itself fail a check.", "The indices and the reflectance, at normal incidence, hold well below the gap and above the vibrations, and the polarisability is by Clausius and Mossotti's relation. A single permittivity is a mean over directions, and the single index and the reflectance follow from the mean electronic permittivity. The principal indices are listed lowest first, and the birefringence is their spread.", "Tensors have x along a and y in the plane of a and b, and a Born tensor is that of the atom at its site's listed position, with a row for each direction of the field.", "The structure's stability wasn't tested in HSE06.", "The remaining notes are on the crystal's structure and ground state.", "The gap in r²SCAN+rVV10 is typically 20 to 30% too narrow, by our tests."], "caution": "Some of these results are doubtful; see the notes after them.", "values": {"electronic_permittivity": 4.37, "refractive_index": 2.09, "principal_refractive_indices": [2.081, 2.083, 2.108], "birefringence": 0.026, "reflectance_below_the_gap": 0.125, "electronic_polarisability_Å3_per_formula_unit": 18.5, "electronic_permittivity_tensor": [[4.33, 0, 0], [0, 4.34, 0], [0, 0, 4.44]], "born_charges_e": [{"site": "Mg", "mean": 1.93, "tensor": [[1.95, 0.15, -0.08], [-0.17, 1.92, 0.06], [0.12, -0.07, 1.93]]}, {"site": "Cd", "mean": 2.11, "tensor": [[2.02, 0, 0], [0, 2.06, 0.08], [0, -0.13, 2.26]]}, {"site": "Se", "mean": -1.89, "tensor": [[-1.78, 0, 0], [0, -1.86, 0.03], [0, -0.03, -2.03]]}, {"site": "S", "mean": -2.04, "tensor": [[-2.06, -0.02, 0.01], [0.12, -2.02, -0.01], [0.03, -0.01, -2.05]]}]}, "structure": {"cell": {"a": 12.379, "b": 7.112, "c": 6.644}, "sites": [["Mg", "8b", 0.1739, 0.1601, 0], ["Cd", "4a", 0, 0.3201, 0.4829], ["Se", "4a", 0, 0.3205, 0.8823], ["S", "8b", 0.1735, 0.1604, 0.3684]], "relaxed_in": "r²SCAN+rVV10", "starting_structure": "a calculated one from the Alexandria database"}, "ground_state": {"method": "r²SCAN+rVV10", "program": "dft", "energy_above_hull_meV_per_atom": 59, "magnetic_order": "none"}, "notes_on_the_results": {"notes": ["The field's k-mesh was a little too coarse. So HSE06's response is corrected by two thirds of the change that r²SCAN shows from that mesh to a converged one, since HSE06's electronic permittivity changed by about that share in our tests. Uncorrected, the mean electronic permittivity is 4.32."]}, "run_times": {"this_property": ["HSE06 single point (12 atoms, 16 k-points): 19 s on 16 vCPUs (AMD EPYC).", "HSE06 DFPT permittivity and Born charges with their ground state (12 atoms, 16 k-points): 10 min on 16 vCPUs (AMD EPYC).", "r²SCAN DFPT permittivity and Born charges with their ground state (12 atoms, 16 k-points): 1.7 min on 4 vCPUs (AMD EPYC).", "r²SCAN DFPT permittivity and Born charges with their ground state (12 atoms, 72 k-points, further k-points of its own for the field's response): 50 s on 16 vCPUs (Intel Xeon).", "Together these used 3.2 vCPU-hours."]}}